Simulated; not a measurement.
{"formula": "Y6GeP2Se3", "space_group": "C2/m", "property": "electric field gradients and quadrupole couplings", "method": {"name": "r²SCAN", "program": "dft", "known_error": "In our tests on 74 crystals, 83 quadrupole couplings of various elements lay typically 10% from the measured ones, and within 25% four times in five, though small ones can be far off."}, "notes": ["The gradients are for atoms at rest. Vzz is the tensor's principal value of largest size. A coupling is the size of eQVzz/h, for the isotope's tabulated quadrupole moment Q (Stone, IAEA, INDC(NDS)-0833, 2021). A site's number counts its element's sites in the structure's order."], "caution": "Some of these results are doubtful; see the notes after them.", "values": {"sites": {"Y1": {"Vzz_1e21_V_per_m2": -2.41, "asymmetry": 0.15}, "Y2": {"Vzz_1e21_V_per_m2": 0.41, "asymmetry": 0.28}, "Y3": {"Vzz_1e21_V_per_m2": 2.35, "asymmetry": 0.37}, "Ge": {"Vzz_1e21_V_per_m2": -0.57, "asymmetry": 0.62, "Vzz_axis": "along b", "isotope": "73Ge", "quadrupole_coupling_size_MHz": 2.69, "highest_NQR_line_MHz": 0.434}, "P": {"Vzz_1e21_V_per_m2": 0.49, "asymmetry": 0.6}, "Se1": {"Vzz_1e21_V_per_m2": -1.75, "asymmetry": 0.4}, "Se2": {"Vzz_1e21_V_per_m2": -0.92, "asymmetry": 0.38}}}, "structure": {"cell": {"a": 17.815, "b": 4.061, "c": 8.188, "beta": 103.89}, "sites": [["Y", "4i", 0.1633, 0, 0.095], ["Y", "4i", 0.1714, 0, 0.5722], ["Y", "4i", 0.496, 0, 0.7573], ["Ge", "2a", 0, 0, 0], ["P", "4i", 0.3325, 0, 0.6651], ["Se", "2c", 0, 0, 0.5], ["Se", "4i", 0.3327, 0, 0.1676]], "relaxed_in": "r²SCAN", "starting_structure": "a calculated one from the Alexandria database"}, "ground_state": {"method": "r²SCAN", "program": "dft", "energy_above_hull_meV_per_atom": 1, "magnetic_order": "none"}, "notes_on_the_results": {"notes": ["At Ge, a coarser mesh of k-points changes the gradient by 13%.", "By Löwdin's projections, Ge's p orbital along the axis of Vzz holds 1.13 electrons, and the two across it 1.15 each on average. These counts move charge from anions to cations, so they compare only between sites with like neighbours, and to about 0.03 electron. In our tests an imbalance of under 0.2 electron followed the gradient poorly.", "At Y1, Y2, Y3, P, Se1 and Se2, a coarser mesh of k-points may change the gradient by up to a quarter, or by 0.04 × 10²¹ V/m² where it is small."]}, "run_times": {"this_property": ["r²SCAN single point with electric field gradients, 2 runs (12 atoms): 14 s (288 k-points) and 26 s (756 k-points) on 16 vCPUs (AMD EPYC).", "r²SCAN single point (12 atoms, 288 k-points): 18 s on 16 vCPUs (AMD EPYC).", "Together these used 15 vCPU-minutes."]}}